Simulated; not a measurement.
{"formula": "ZnFeP2O7", "space_group": "P-1", "property": "altermagnetism and spin splitting", "method": {"name": "r²SCAN+U (U = 2.5 eV on Fe)", "program": "dft", "known_error": "Its classing of a given order agreed with a second analysis for all 137 antiferromagnets in our tests, so it is as sure as the calculated order and structure."}, "notes": ["The remaining notes are on the crystal's structure and ground state.", "In our tests on oxides, the gap in r²SCAN with a U missed measured ones by 0.5 eV on average, and was about as often too wide as too narrow.", "r²SCAN+U can choose the wrong magnetic order, or give one to a crystal that really has none."], "caution": "The crystal's structure or ground state is in some doubt; see the notes after the results.", "values": {"is_altermagnet": false, "largest_spin_moment_within_a_sphere_μB": 3.36}, "structure": {"cell": {"a": 6.124, "b": 6.726, "c": 7.044, "alpha": 77.05, "beta": 64.69, "gamma": 79.52}, "sites": [["Zn", "2i", 0.192, 0.1667, 0.3827], ["Fe", "2i", 0.4102, 0.306, 0.695], ["P", "2i", 0.1443, 0.6333, 0.1944], ["P", "2i", 0.2667, 0.8194, 0.7432], ["O", "2i", 0.0912, 0.9295, 0.6426], ["O", "2i", 0.1121, 0.3349, 0.6295], ["O", "2i", 0.0965, 0.7544, 0.9869], ["O", "2i", 0.22, 0.4125, 0.1636], ["O", "2i", 0.3222, 0.7445, 0.2158], ["O", "2i", 0.4005, 0.6292, 0.6464], ["O", "2i", 0.4481, 0.9595, 0.7254]], "relaxed_in": "r²SCAN+U (U = 2.5 eV on Fe)", "starting_structure": "a calculated one from the Materials Project"}, "ground_state": {"method": "r²SCAN+U", "program": "dft", "energy_above_hull_meV_per_atom": 20, "magnetic_order": "antiferromagnetic"}, "notes_on_the_results": {"notes": ["In the calculated order, spins are parallel out to 3.29 Å, and opposed in all of the Fe–Fe pairs at 5.15 Å and in none at 5.58 Å. The real crystal's pattern can be another.", "It isn't an altermagnet, since a translation takes one spin's atoms to the other's, which makes the two spins' bands the same at every k-point. None of the orders that were searched is one.", "The remaining notes are on the crystal's structure and ground state.", "Another structure of this formula, one from the Materials Project in space group P2_1/c, lies 18 meV per atom below the crystal."]}}